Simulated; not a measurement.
{"material": "Sc₃In on 3C-SiC(001)", "family": "contacts to silicon carbide", "design": {"semiconductor": "3C-SiC", "face": "(001)", "contact": "Sc3In"}, "name": "Sc₃In on 3C-SiC(001)", "semiconductor": "3C-SiC", "semiconductor_face": "(001)", "contact": "Sc3In", "contact_structure": "relaxed from COD 2310365", "contact_space_group": "P6_3/mmc", "spin": "none, so any magnetic order is left out", "terminating_element": null, "segregated_element": null, "method": "Periodic cells of alternating semiconductor and contact, each with two interfaces and its own orientation of the contact, which takes the strain. The learned potential PET-MAD chose each cell's endings and arrangement. Our DFT code then relaxed all but the semiconductor's middle in r²SCAN (PAW, 480 eV). A barrier joins r²SCAN's Fermi level to the bulk's HSE06 band edges through the electrostatic potential in that middle, with spin–orbit coupling in the valence edge. It and the interface energy are means of the cell's two interfaces. The interface energy is against the bulk semiconductor and the strained contact, whose strain energy is the learned potential's, at the chemical potentials given, which are in the middle of any range that is left free, and against the pure element for any added atoms. That with no reservoir has each cell at the potentials that favour it least, of those that the two crystals allow. A relaxation has settled once its forces are under 0.12 eV/Å and the next step promises under 0.03 eV, or once they are under 0.35 eV/Å and two steps have gained under 0.03 eV.", "check_against_measurements": {"summary": "This method failed its comparison with measurements on such contacts. Against 8 published barriers of cleanly laid or reacted contacts on bare 6H-SiC, it was 0.39 eV off (root mean square), and 0.18 eV too high on average. Seven more, on oxygen-covered 3C-SiC, were 0.71 eV too low. Over all 15, the difference between two contacts was 0.51 eV off, which is worse than the 0.41 eV of predicting none, and had the right sign in only 12 of 23 pairs that differ by 0.2 eV or more. Most compounds, and interface energies, are unchecked. The calculated gaps are 0.11 to 0.14 eV under the measured ones in Hara's thesis (Kyoto University). So these values are this method's, and aren't known to be a real contact's.", "properties": {}}, "notes": ["with one cell, the barrier is that of the arrangement found, and another search could give a different one", "every interface is clean and at 0 K; the search lets the outer 3 to 4 Å of each crystal mix, which for a reactive metal can take up most or all of the contact, as that may be only 11 Å thick", "the search is short and can miss the lowest arrangement, and the barriers have no image lowering or band bending", "the k-mesh is shifted to leave out the zone's centre, so states at a band's very edge aren't sampled; a negative barrier means that the Fermi level lies in the band, and its size is rough", "VASP supplied the band edges' small steps from the k-mesh to the true extrema, and the spin–orbit shift"], "electron_barrier_eV": 0.26, "hole_barrier_eV": 1.96, "hse06_band_gap_eV": 2.22, "interface_energy_J_per_m2": 1.17, "interface_energy_with_no_reservoir_J_per_m2": 1.48, "values_are": "means over the cells", "cells_without_a_result": 0, "barrier_standard_error_eV": 0.27, "barrier_standard_error_is": "from the 0.27 eV by which such a contact's cells usually scatter", "chemical_potentials_against_the_elements_eV": {"Si": -0.36, "C": -0.36, "Sc": -0.24, "In": -0.73}, "cells": [{"contact_face": "(20-21)", "contact_strains_percent": [4.7, -4.3], "area_angstrom2": 75.8, "formula": "C72In12Sc38Si79", "electron_barrier_eV": 0.26, "hole_barrier_eV": 1.96, "interface_energy_J_per_m2": 1.17, "rough_electron_barriers_at_the_semiconductors_upper_and_lower_faces_from_the_field_in_its_middle_eV": [0.12, 0.4], "k_mesh": [4, 2, 1], "largest_force_eV_per_angstrom": 0.083, "relaxation_settled": true, "thickest_mixed_layer_angstrom": 0.0, "contact_atoms": 50, "contact_atoms_over_3.6_angstrom_from_the_semiconductors": 32, "structure_from_the_learned_potential": {"lattice_angstrom": [[-6.157, 0.0, 0.0], [-3.079, -12.314, 0.0], [-1.394, 4.101, 36.804]], "species": ["Sc", "In", "Sc", "Sc", "Sc", "Sc", "In", "Sc", "In", "Sc", "In", "Sc", "Sc", "Sc", "Sc", "Sc", "Sc", "Si", "Si", "Si", "Si", "Si", "Si", "Si", "C", "C", "C", "C", "C", "C", "C", "C", "Si", "Si", "Si", "Si", "Si", "Si", "Si", "Si", "C", "C", "C", "C", "C", "C", "C", "C", "Si", "Si", "Si", "Si", "Si", "Si", "Si", "Si", "C", "C", "C", "C", "C", "C", "C", "C", "Si", "Si", "Si", "Si", "Si", "Si", "Si", "Si", "C", "C", "C", "C", "C", "C", "C", "C", "Si", "Si", "Si", "Si", "Si", "Si", "Si", "Si", "C", "C", "C", "C", "C", "C", "C", "C", "Si", "Si", "Si", "Si", "Si", "Si", "Si", "Si", "C", "C", "C", "C", "C", "C", "C", "C", "Si", "Si", "Si", "Si", "Si", "Si", "Si", "Si", "C", "C", "C", "C", "C", "C", "C", "C", "Si", "Si", "Si", "Si", "Si", "Si", "Si", "Si", "C", "C", "C", "C", "C", "C", "C", "C", "Si", "Si", "Si", "Si", "Si", "Si", "Si", "Si", "C", "C", "C", "C", "C", "C", "C", "C", "Si", "Si", "Si", "Si", "Si", "Si", "Si", "Si", "Sc", "Sc", "Sc", "Sc", "In", "Sc", "Sc", "Sc", "In", "Sc", "Sc", "Sc", "In", "Sc", "Sc", "In", "Sc", "In", "Sc", "Sc", "Sc", "Sc", "Sc", "Sc", "In", "In", "Sc", "Sc", "Sc", "Sc", "Sc", "Sc", "In"], "cartesian_positions_angstrom": [[-3.016, -2.393, -15.326], [-7.626, -8.693, -15.415], [-4.59, -8.56, -15.275], [-2.9, -11.665, -15.125], [-6.174, -2.717, -14.912], [-6.02, -11.402, -14.962], [-4.459, -5.381, -14.896], [-7.514, -5.608, -14.856], [-4.577, -1.058, -13.009], [-3.066, -7.258, -12.787], [-3.63, -10.14, -12.805], [-1.575, -0.66, -12.769], [-2.95, -3.93, -12.69], [-6.314, -8.91, -12.496], [-6.147, -6.024, -11.758], [-6.167, -3.041, -11.46], [-7.806, -10.929, -10.736], [-4.83, -10.748, -10.389], [-4.382, -7.722, -10.387], [-7.978, -7.749, -10.359], [-4.281, -4.622, -10.332], [-1.848, -4.609, -10.286], [-4.18, -1.469, -10.269], [-1.826, -1.509, -10.227], [-4.627, -6.171, -9.295], [-7.697, -6.177, -9.295], [-4.62, -3.064, -9.293], [-7.722, -9.243, -9.289], [-4.625, -9.232, -9.276], [-1.511, -3.076, -9.221], [-4.622, -12.261, -9.223], [-4.595, -0.041, -9.18], [-6.198, -9.224, -8.218], [-6.161, -6.159, -8.199], [-3.07, -9.267, -8.191], [-6.139, 0.0, -8.169], [-3.084, -6.18, -8.168], [-6.137, -3.069, -8.157], [-3.075, -3.06, -8.142], [-6.167, -12.268, -8.124], [-6.162, -7.685, -7.105], [-6.15, -4.621, -7.105], [-3.083, -4.624, -7.093], [-3.089, -7.711, -7.091], [-3.078, -10.78, -7.075], [-6.158, -1.54, -7.076], [-6.162, -10.734, -7.067], [-3.066, -1.528, -7.062], [-7.699, -7.696, -6.0], [-4.627, -7.698, -5.998], [-1.535, -4.62, -5.996], [-4.618, -10.765, -5.988], [-4.619, -4.624, -5.99], [-7.699, -10.763, -5.982], [-4.616, -1.534, -5.982], [-1.532, -1.541, -5.977], [-7.698, -9.227, -4.899], [-1.54, -6.156, -4.908], [-1.538, -3.084, -4.902], [-4.618, -9.23, -4.9], [-4.619, -6.158, -4.904], [-4.618, -3.08, -4.904], [-4.618, 0.005, -4.899], [-1.539, 0.003, -4.9], [-6.157, -12.314, -3.81], [-6.157, -9.236, -3.81], [-6.157, -6.157, -3.81], [-3.079, -12.314, -3.81], [-3.079, -9.236, -3.81], [-3.079, -6.157, -3.81], [-3.079, -3.079, -3.81], [-6.157, -3.079, -3.81], [-6.157, -10.775, -2.721], [-6.157, -7.696, -2.721], [-6.157, -4.618, -2.721], [-3.079, -10.775, -2.721], [-3.079, -7.696, -2.721], [-3.079, -4.618, -2.721], [-3.079, -1.539, -2.721], [-6.157, -1.539, -2.721], [-1.539, -1.539, -1.633], [-4.618, -10.775, -1.633], [-4.618, -7.696, -1.633], [-4.618, -1.539, -1.633], [-7.696, -10.775, -1.633], [-7.696, -7.696, -1.633], [-1.539, -4.618, -1.633], [-4.618, -4.618, -1.633], [-1.539, 0.0, -0.544], [-4.618, -9.236, -0.544], [-4.618, -6.157, -0.544], [-4.618, 0.0, -0.544], [-7.696, -9.236, -0.544], [-1.539, -6.157, -0.544], [-1.539, -3.079, -0.544], [-4.618, -3.079, -0.544], [-6.157, -3.079, 0.544], [-3.079, -12.314, 0.544], [-3.079, -9.236, 0.544], [-3.079, -3.079, 0.544], [-6.157, -12.314, 0.544], [-6.157, -9.236, 0.544], [-6.157, -6.157, 0.544], [-3.079, -6.157, 0.544], [-6.157, -1.539, 1.633], [-3.079, -10.775, 1.633], [-3.079, -7.696, 1.633], [-3.079, -1.539, 1.633], [-6.157, -10.775, 1.633], [-6.157, -7.696, 1.633], [-6.157, -4.618, 1.633], [-3.079, -4.618, 1.633], [-4.618, -4.618, 2.721], [-4.618, -1.539, 2.721], [-7.696, -10.775, 2.721], [-1.539, -4.618, 2.721], [-1.539, -1.539, 2.721], [-4.618, -10.775, 2.721], [-4.618, -7.696, 2.721], [-7.696, -7.696, 2.721], [-4.618, -3.079, 3.81], [-7.696, -12.314, 3.81], [-7.696, -9.236, 3.81], [-1.539, -3.079, 3.81], [-4.618, -12.314, 3.81], [-4.618, -9.236, 3.81], [-4.618, -6.157, 3.81], [-1.539, -6.157, 3.81], [-3.076, -6.161, 4.895], [-3.077, -3.075, 4.894], [-6.154, -12.324, 4.889], [-6.159, -6.16, 4.894], [-6.159, -3.074, 4.895], [-3.081, -12.326, 4.893], [-3.08, -9.235, 4.894], [-6.154, -9.234, 4.892], [-6.147, -10.781, 5.972], [-3.084, -10.781, 5.978], [-3.075, -4.62, 5.982], [-6.164, -4.617, 5.982], [-3.076, -1.54, 6.001], [-6.162, -1.542, 6.009], [-6.156, -7.698, 6.006], [-3.077, -7.697, 6.012], [-7.69, -10.786, 7.026], [-4.621, -4.626, 7.042], [-1.541, -4.605, 7.065], [-4.619, -10.796, 7.062], [-4.613, -1.545, 7.086], [-7.69, -7.69, 7.091], [-4.62, -7.699, 7.089], [-1.545, -1.542, 7.097], [-4.61, -3.094, 8.137], [-7.69, -12.306, 8.135], [-7.678, -9.248, 8.144], [-7.686, -6.145, 8.174], [-4.623, -9.251, 8.174], [-4.628, -6.158, 8.181], [-1.552, -3.06, 8.204], [-1.544, -0.019, 8.205], [-3.05, -9.641, 9.154], [-6.122, -3.324, 9.223], [-3.072, -5.811, 9.219], [-6.169, -9.607, 9.221], [-3.034, -12.048, 9.241], [-6.195, -12.042, 9.251], [-6.165, -5.777, 9.26], [-3.123, -3.362, 9.271], [-4.597, -7.744, 10.275], [-7.695, -7.701, 10.438], [-1.548, -1.517, 10.577], [-4.613, -1.502, 11.046], [-2.956, -10.251, 11.756], [-3.24, -4.836, 11.743], [-6.336, -4.268, 11.753], [-6.054, -10.716, 11.764], [-5.907, -6.933, 12.674], [-2.763, -2.428, 13.84], [-7.498, -8.858, 14.13], [-4.354, -8.864, 14.102], [-5.85, -2.573, 14.147], [-9.014, -11.837, 14.22], [-1.419, -5.388, 14.536], [-5.946, -11.631, 14.637], [-4.438, -5.376, 14.634], [-5.952, -7.44, 16.585], [-4.391, -1.198, 16.584], [-1.316, -1.155, 16.569], [-2.871, -7.406, 16.655], [-5.961, -4.019, 16.932], [-4.378, -10.279, 16.919], [-7.498, -10.292, 16.974], [-2.864, -4.004, 16.955], [-5.944, -12.146, 19.083], [-4.426, -5.953, 18.99], [-7.483, -5.957, 19.027], [-9.048, -12.112, 19.161], [-5.897, -8.904, 19.39], [-1.312, -2.637, 19.338], [-4.369, -2.69, 19.427], [-2.829, -8.864, 19.399]]}, "structure_relaxed_in_r2scan": {"lattice_angstrom": [[-6.157, 0.0, 0.0], [-3.079, -12.314, 0.0], [-1.367, 4.203, 36.844]], "species": ["Sc", "In", "Sc", "Sc", "Sc", "Sc", "In", "Sc", "In", "Sc", "In", "Sc", "Sc", "Sc", "Sc", "Sc", "Sc", "Si", "Si", "Si", "Si", "Si", "Si", "Si", "C", "C", "C", "C", "C", "C", "C", "C", "Si", "Si", "Si", "Si", "Si", "Si", "Si", "Si", "C", "C", "C", "C", "C", "C", "C", "C", "Si", "Si", "Si", "Si", "Si", "Si", "Si", "Si", "C", "C", "C", "C", "C", "C", "C", "C", "Si", "Si", "Si", "Si", "Si", "Si", "Si", "Si", "C", "C", "C", "C", "C", "C", "C", "C", "Si", "Si", "Si", "Si", "Si", "Si", "Si", "Si", "C", "C", "C", "C", "C", "C", "C", "C", "Si", "Si", "Si", "Si", "Si", "Si", "Si", "Si", "C", "C", "C", "C", "C", "C", "C", "C", "Si", "Si", "Si", "Si", "Si", "Si", "Si", "Si", "C", "C", "C", "C", "C", "C", "C", "C", "Si", "Si", "Si", "Si", "Si", "Si", "Si", "Si", "C", "C", "C", "C", "C", "C", "C", "C", "Si", "Si", "Si", "Si", "Si", "Si", "Si", "Si", "C", "C", "C", "C", "C", "C", "C", "C", "Si", "Si", "Si", "Si", "Si", "Si", "Si", "Si", "Sc", "Sc", "Sc", "Sc", "In", "Sc", "Sc", "Sc", "In", "Sc", "Sc", "Sc", "In", "Sc", "Sc", "In", "Sc", "In", "Sc", "Sc", "Sc", "Sc", "Sc", "Sc", "In", "In", "Sc", "Sc", "Sc", "Sc", "Sc", "Sc", "In"], "cartesian_positions_angstrom": [[-3.06, -2.364, -15.294], [-7.69, -8.726, -15.424], [-4.65, -8.519, -15.277], [-2.921, -11.727, -15.201], [-6.204, -2.748, -14.891], [-5.99, -11.396, -14.972], [-4.477, -5.383, -14.868], [-7.533, -5.666, -14.883], [-4.571, -0.982, -13.046], [-3.059, -7.289, -12.777], [-3.6, -10.162, -12.88], [-1.566, -0.677, -12.751], [-2.919, -3.919, -12.681], [-6.303, -8.945, -12.548], [-6.162, -6.023, -11.947], [-6.126, -3.023, -11.574], [-7.852, -10.902, -10.696], [-4.846, -10.732, -10.425], [-4.427, -7.718, -10.402], [-7.92, -7.757, -10.382], [-4.316, -4.65, -10.361], [-1.797, -4.627, -10.314], [-4.226, -1.473, -10.301], [-1.801, -1.528, -10.234], [-4.608, -6.175, -9.28], [-7.695, -6.179, -9.291], [-4.619, -3.084, -9.305], [-7.719, -9.229, -9.27], [-4.622, -9.226, -9.275], [-1.52, -3.096, -9.222], [-4.627, -12.267, -9.245], [-4.594, -0.055, -9.183], [-6.188, -9.219, -8.211], [-6.152, -6.162, -8.195], [-3.075, -9.263, -8.189], [-6.145, -0.002, -8.183], [-3.078, -6.186, -8.159], [-6.14, -3.078, -8.161], [-3.078, -3.071, -8.145], [-6.165, -12.272, -8.135], [-6.157, -7.688, -7.093], [-6.148, -4.624, -7.094], [-3.081, -4.627, -7.085], [-3.084, -7.713, -7.08], [-3.08, -10.784, -7.078], [-6.161, -1.544, -7.08], [-6.159, -10.741, -7.068], [-3.068, -1.534, -7.066], [-7.695, -7.699, -5.997], [-4.624, -7.7, -5.994], [-1.533, -4.62, -5.992], [-4.618, -10.768, -5.991], [-4.619, -4.626, -5.986], [-7.699, -10.766, -5.99], [-4.618, -1.533, -5.988], [-1.534, -1.542, -5.981], [-7.697, -9.232, -4.897], [-1.539, -6.158, -4.905], [-1.537, -3.084, -4.899], [-4.617, -9.234, -4.897], [-4.618, -6.16, -4.899], [-4.618, -3.079, -4.904], [-4.618, 0.004, -4.899], [-1.539, 0.001, -4.899], [-6.157, -12.314, -3.81], [-6.157, -9.236, -3.81], [-6.157, -6.157, -3.81], [-3.079, -12.314, -3.81], [-3.079, -9.236, -3.81], [-3.079, -6.157, -3.81], [-3.079, -3.079, -3.81], [-6.157, -3.079, -3.81], [-6.157, -10.775, -2.721], [-6.157, -7.696, -2.721], [-6.157, -4.618, -2.721], [-3.079, -10.775, -2.721], [-3.079, -7.696, -2.721], [-3.079, -4.618, -2.721], [-3.079, -1.539, -2.721], [-6.157, -1.539, -2.721], [-1.539, -1.539, -1.633], [-4.618, -10.775, -1.633], [-4.618, -7.696, -1.633], [-4.618, -1.539, -1.633], [-7.696, -10.775, -1.633], [-7.696, -7.696, -1.633], [-1.539, -4.618, -1.633], [-4.618, -4.618, -1.633], [-1.539, 0.0, -0.544], [-4.618, -9.236, -0.544], [-4.618, -6.157, -0.544], [-4.618, 0.0, -0.544], [-7.696, -9.236, -0.544], [-1.539, -6.157, -0.544], [-1.539, -3.079, -0.544], [-4.618, -3.079, -0.544], [-6.157, -3.079, 0.544], [-3.079, -12.314, 0.544], [-3.079, -9.236, 0.544], [-3.079, -3.079, 0.544], [-6.157, -12.314, 0.544], [-6.157, -9.236, 0.544], [-6.157, -6.157, 0.544], [-3.079, -6.157, 0.544], [-6.157, -1.539, 1.633], [-3.079, -10.775, 1.633], [-3.079, -7.696, 1.633], [-3.079, -1.539, 1.633], [-6.157, -10.775, 1.633], [-6.157, -7.696, 1.633], [-6.157, -4.618, 1.633], [-3.079, -4.618, 1.633], [-4.618, -4.618, 2.721], [-4.618, -1.539, 2.721], [-7.696, -10.775, 2.721], [-1.539, -4.618, 2.721], [-1.539, -1.539, 2.721], [-4.618, -10.775, 2.721], [-4.618, -7.696, 2.721], [-7.696, -7.696, 2.721], [-4.618, -3.079, 3.81], [-7.696, -12.314, 3.81], [-7.696, -9.236, 3.81], [-1.539, -3.079, 3.81], [-4.618, -12.314, 3.81], [-4.618, -9.236, 3.81], [-4.618, -6.157, 3.81], [-1.539, -6.157, 3.81], [-3.076, -6.156, 4.904], [-3.077, -3.073, 4.899], [-6.155, -12.325, 4.893], [-6.158, -6.156, 4.901], [-6.157, -3.072, 4.901], [-3.079, -12.325, 4.897], [-3.079, -9.233, 4.902], [-6.154, -9.232, 4.898], [-6.148, -10.779, 5.968], [-3.078, -10.781, 5.98], [-3.073, -4.615, 5.988], [-6.157, -4.617, 5.988], [-3.075, -1.54, 5.992], [-6.158, -1.539, 6.001], [-6.152, -7.694, 6.006], [-3.075, -7.695, 6.012], [-7.684, -10.793, 7.04], [-4.615, -4.609, 7.067], [-1.535, -4.6, 7.082], [-4.618, -10.796, 7.061], [-4.611, -1.548, 7.092], [-7.687, -7.685, 7.1], [-4.616, -7.688, 7.1], [-1.543, -1.547, 7.102], [-4.612, -3.077, 8.157], [-7.679, -12.318, 8.147], [-7.672, -9.254, 8.149], [-7.684, -6.142, 8.188], [-4.622, -9.252, 8.168], [-4.613, -6.146, 8.197], [-1.542, -3.063, 8.201], [-1.546, -0.012, 8.177], [-3.053, -9.679, 9.163], [-6.13, -3.309, 9.269], [-3.062, -5.763, 9.256], [-6.158, -9.637, 9.226], [-3.056, -12.074, 9.258], [-6.17, -12.098, 9.276], [-6.155, -5.76, 9.294], [-3.109, -3.306, 9.331], [-4.581, -7.751, 10.237], [-7.697, -7.718, 10.335], [-1.549, -1.569, 10.828], [-4.578, -1.533, 11.03], [-2.979, -10.139, 11.792], [-3.117, -4.841, 11.758], [-6.195, -4.269, 11.747], [-6.08, -10.594, 11.764], [-6.005, -6.973, 12.604], [-2.88, -2.506, 13.924], [-7.604, -8.817, 14.162], [-4.44, -8.866, 14.121], [-5.955, -2.554, 14.147], [-9.059, -11.843, 14.23], [-1.424, -5.396, 14.519], [-5.999, -11.693, 14.597], [-4.469, -5.423, 14.586], [-6.01, -7.424, 16.58], [-4.455, -1.199, 16.643], [-1.361, -1.144, 16.584], [-2.918, -7.374, 16.685], [-6.006, -4.064, 16.89], [-4.425, -10.302, 16.872], [-7.528, -10.306, 16.97], [-2.914, -4.002, 16.936], [-5.981, -12.116, 19.118], [-4.468, -5.905, 19.029], [-7.555, -5.945, 19.104], [-9.084, -12.025, 19.227], [-5.924, -8.899, 19.358], [-1.34, -2.57, 19.26], [-4.392, -2.659, 19.439], [-2.861, -8.848, 19.398]]}}], "notes_on_the_results": {"notes": ["the search could add or remove atoms at the chemical potentials given, as if from a reservoir, and the interface energy includes what that gained; had the two crystals been their only source, with pure elements left over, the same cells would give 1.48 J/m², or less if those elements reacted in turn"]}, "run_times": ["structure search with the learned potential PET-MAD (201 atoms): 1,087 s on 16 vCPUs (AMD EPYC).", "r²SCAN relaxation in our DFT code (201 atoms): 721 s on 16 vCPUs (Intel Xeon).", "r²SCAN single point in our DFT code (201 atoms): 696 s on 16 vCPUs (Intel Xeon)."]}